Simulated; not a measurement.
{"formula": "CoSb3", "space_group": "Im-3", "property": "the optical frequencies, with the atoms that move in each", "method": {"name": "lattice dynamics at Γ, starting from the crystal as relaxed in optB88-vdW", "program": "VASP 6.6.1", "run_in": "optB88-vdW", "as_run": ["VASP calculated the vibrations at Γ from displacements in optB88-vdW, for the relaxed crystal."], "in_general": "The harmonic frequencies at the zone centre of the primitive cell are calculated in the ground state's own method and magnetic order, for a metal or an insulator. They leave out the longitudinal shift, anharmonicity and the rest of the zone, so they can't show that a crystal is stable. Against 15 or more crystals' measurements, r²SCAN's and HSE06's highest frequency was typically 2 or 3% off, more if soft. Our DFT code gives the force constants, or VASP the forces on displaced atoms, from which our own scripts take them. The scripts impose the crystal's symmetry and the acoustic sum rule, and find the modes."}, "notes": ["VASP calculated the vibrations at Γ from displacements in optB88-vdW, for the relaxed crystal."], "values": {"lowest_optical_vibration_at_Γ_in_cm⁻¹": 76, "highest_vibration_at_Γ_without_the_longitudinal_shift_in_cm⁻¹": 253}, "structure": {"cell": {"a": 9.135}, "sites": [["Co", "8c", 0.25, 0.25, 0.25], ["Sb", "24g", 0, 0.1588, 0.3333]], "relaxed_in": "optB88-vdW", "starting_structure": "a measured one from the Crystallography Open Database"}, "notes_on_the_results": {"notes": ["Optical vibrations at Γ in cm⁻¹, each with the element that has the largest share of its kinetic energy: 76 (×3, 98% Sb), 81 (×3, 100% Sb), 104 (×3, 100% Sb), 109 (79% Sb), 114 (×3, 90% Sb), 125 (×2, 100% Sb), 126 (×2, 79% Sb), 136 (×3, 96% Sb), 144 (×3, 100% Sb), 158 (100% Sb), 167 (×3, 89% Sb), 168 (100% Sb), 172 (×3, 100% Sb), 176 (×2, 100% Sb), 228 (×3, 86% Co), 234 (79% Co), 238 (×3, 89% Co), 246 (×2, 79% Co), 253 (×3, 85% Co). In a polar crystal these are the transverse frequencies.", "Each element's frequency in cm⁻¹, if one of its atoms moved in every primitive cell, all in step, with the other atoms held, as a root mean square over sites and directions: Co 226 and Sb 137. The root mean square of all the frequencies at Γ, with the three acoustic ones as zero, is 164 cm⁻¹."]}, "run_times": {"this_calculation": ["VASP, optB88-vdW forces in one displaced cell for Γ phonons, 5 runs (16 atoms, 256 k-points): 22 to 39 min each on 16 vCPUs, summing to 2.7 h."]}}